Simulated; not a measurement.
{"formula": "AgBiSCl2", "space_group": "Cmcm", "property": "Seebeck coefficient against doping and temperature", "of": {"carriers": "holes"}, "method": {"name": "Boltzmann equation at a constant relaxation time, on r²SCAN's bands with spin–orbit coupling", "program": "The DFT code and BoltzTraP2 26.3.1", "known_error": "In our tests on 18 doped crystals with gaps under 1 eV in r²SCAN, it missed 76 measured coefficients by 24 μV/K in the median, and nine in ten by under 100. Our checks add no k-points between the lines that a note describes, so a value can occasionally be off by several times what they show, above all where many bands cross near an edge, as in a supercell."}, "notes": ["Each mass is that of one parabolic band with as many holes and the same conductivity or Seebeck coefficient. Those are of the holes alone, and count the undoped crystal's own among them.", "The values without an axis are for grains of all orientations side by side.", "While one sign of carrier conducts, the coefficient depends on how the relaxation time changes with energy, and not on its length. The second set of values has scattering in proportion to the density of states, which in doped crystals missed measurements by more, nearly always falling short, and sometimes had the wrong sign.", "The highest power factor is sought among the dopings of 10¹⁷ to 10²¹ per cm³ that give the coefficient the carriers' own sign, and leave the Fermi level within 0.5 eV of the gap.", "Doping only moves the Fermi level in the static crystal's bands, which is crude at 10²¹ per cm³. Phonon drag and polarons are left out, and whether the crystal can be so doped or so heated isn't calculated.", "The remaining notes are on the crystal's structure and ground state.", "r²SCAN puts Cu's and Ag's filled d levels too high, so such a compound's gap is typically 1 to 2 eV too narrow, and can close.", "With spin–orbit coupling a gap in r²SCAN is usually too narrow, so it needn't be nearer the real one than the gap without."], "caution": "Some of these results are doubtful; see the notes after them.", "values": {"net_doping_per_cm3": [1e+18, 1e+19, 1e+20, 1e+21], "seebeck_coefficient_microvolt_per_K": {"300 K": [562, 368, 201, 92], "600 K": [701, 505, 313, 142], "900 K": [198, 541, 361, 172]}, "seebeck_coefficient_with_scattering_by_density_of_states_microvolt_per_K": {"300 K": [465, 269, 91, 44], "600 K": [591, 397, 209, 99], "900 K": [-157, 441, 290, 141]}, "seebeck_coefficient_by_axis_microvolt_per_K": {"a": {"300 K": [595, 401, 233, 85], "600 K": [706, 516, 320, 136], "900 K": [-360, 476, 361, 170]}, "b": {"300 K": [535, 340, 168, 61], "600 K": [660, 462, 271, 108], "900 K": [617, 519, 325, 143]}, "c": {"300 K": [585, 391, 226, 110], "600 K": [730, 532, 339, 159], "900 K": [469, 570, 380, 185]}}, "conductivity_over_relaxation_time_1e18_per_ohm_m_s": {"300 K": [0.025, 0.25, 2.3, 17], "600 K": [0.019, 0.19, 1.8, 16], "900 K": [0.036, 0.16, 1.6, 14]}, "conductivity_over_relaxation_time_by_axis_1e18_per_ohm_m_s": {"a": {"300 K": [0.0084, 0.084, 0.86, 8.0], "600 K": [0.0078, 0.077, 0.77, 6.8], "900 K": [0.039, 0.072, 0.67, 6.2]}, "b": {"300 K": [0.036, 0.36, 3.0, 15], "600 K": [0.02, 0.2, 1.9, 13], "900 K": [0.021, 0.14, 1.4, 11]}, "c": {"300 K": [0.03, 0.3, 2.9, 28], "600 K": [0.028, 0.28, 2.8, 27], "900 K": [0.048, 0.27, 2.7, 26]}}, "undoped_seebeck_coefficient_microvolt_per_K": {"600 K": -261, "900 K": -168}, "undoped_seebeck_coefficient_with_scattering_by_density_of_states_microvolt_per_K": {"600 K": -542, "900 K": -402}, "undoped_seebeck_coefficient_by_axis_microvolt_per_K": {"a": {"600 K": -758, "900 K": -536}, "b": {"600 K": 765, "900 K": 529}, "c": {"600 K": 76, "900 K": 165}}, "undoped_conductivity_over_relaxation_time_1e18_per_ohm_m_s": {"600 K": 0.001, "900 K": 0.037}, "undoped_conductivity_over_relaxation_time_by_axis_1e18_per_ohm_m_s": {"a": {"600 K": 0.0016, "900 K": 0.059}, "b": {"600 K": 0.00043, "900 K": 0.013}, "c": {"600 K": 0.0011, "900 K": 0.038}}, "undoped_carriers_of_each_sign_per_cm3": {"600 K": 1.9e+16, "900 K": 7.9e+17}, "fermi_level_below_the_valence_band_top_eV": {"300 K": [-0.1, -0.04, 0.04, 0.14], "600 K": [-0.27, -0.16, -0.03, 0.12], "900 K": [-0.45, -0.3, -0.12, 0.09]}, "conductivity_mass_in_electron_masses": {"300 K": [1.1, 1.1, 1.2, 1.7], "600 K": [1.5, 1.5, 1.6, 1.8], "900 K": [1.8, 1.8, 1.8, 2.0]}, "seebeck_mass_in_electron_masses": {"300 K": [1.7, 1.7, 2.1, 3.2], "600 K": [2.5, 2.5, 2.6, 2.8], "900 K": [2.5, 2.6, 2.6, 2.5]}, "highest_power_factor_over_relaxation_time_1e10_W_per_m_K2_s": {"300 K": 15, "600 K": 32, "900 K": 43}, "doping_at_that_power_factor_per_cm3": {"300 K": 7e+20, "600 K": 8e+20, "900 K": 1e+21}, "seebeck_coefficient_at_that_power_factor_microvolt_per_K": {"300 K": 110, "600 K": 158, "900 K": 175}, "gap_of_these_bands_eV": 0.92}, "structure": {"cell": {"a": 4.022, "b": 13.846, "c": 8.741}, "sites": [["Ag", "4a", 0, 0, 0], ["Bi", "4c", 0, 0.2911, 0.25], ["S", "4c", 0, 0.9186, 0.25], ["Cl", "8f", 0, 0.3427, 0.5614]], "relaxed_in": "r²SCAN", "starting_structure": "a measured one from the Crystallography Open Database"}, "ground_state": {"method": "r²SCAN", "program": "dft", "energy_above_hull_meV_per_atom": 0, "magnetic_order": "none"}, "notes_on_the_results": {"notes": ["The undoped crystal's own electrons and holes change the coefficient by 10 μV/K or more up to 10¹⁹ per cm³ at 900 K, and the second set's often at heavier doping and lower temperature too. Those values hang on the gap, and on giving electrons and holes the same relaxation time. r²SCAN usually makes a gap too narrow. HSE06 gives these bands a gap of 1.55 eV.", "The bands have a gap of 0.92 eV, against a gap of 1.32 eV without spin–orbit coupling.", "Within 0.3 eV of their top, the valence bands have maxima at the zone-boundary point k = (0, 1, 0) (one valley) and at a point near k = (0.34, 0.01, 0) (2 valleys, 0.08 eV lower). Here k is in the reciprocal axes of the conventional cell. Valleys with a barrier of under 15 meV between them count as one. Where two bands cross, the interpolation can make the crossing look like a valley.", "The sums count the calculated bands' states within 1.2 eV of the band edges, with BoltzTraP2's limit on the Fermi function's argument (fd._FD_XMAX) set to 60. For the second set, our script finds the mean squared velocity at each energy in bins of 0.005 meV, on up to eight randomly shifted k-meshes.", "BoltzTraP2 interpolated the bands from 601 k-points that symmetry leaves distinct, and misses further points near the edges by about 1 meV. The crystal's lattice planes lie up to 8.7 Å apart, so each k-point near a band edge was put on a line of 12 across the zone, at right angles to those planes. As a check, the sums were repeated with lines of half as many, and with a Fourier series that is smoother from one line to the next, each time with other random shifts. That changes the given tables of Seebeck coefficients and conductivities by 5% or less, with a coefficient's size taken as at least 86 μV/K and at most 500.", "The undoped values hang on the gap, and the coefficient above all on the assumption that electrons and holes have the same relaxation time. At 600 K they hold only for a perfect crystal, since a real one's defects can outnumber so few carriers. At 300 K so few carriers cross the gap that they aren't given."]}, "run_times": {"this_property": ["r²SCAN+SOC single point with band energies, 3 runs (10 atoms, 40 k-points): from 13 s (bands at 40 k-points) to 34 s (bands at 63 k-points) on 16 vCPUs (Intel Xeon), summing to 81 s.", "r²SCAN+SOC single point with band energies, 2 runs (10 atoms, 40 k-points): 74 s (bands at 184 k-points) and 78 s (bands at 183 k-points) on 16 vCPUs (Intel Xeon).", "BoltzTraP2, band interpolation and Boltzmann transport, 3 runs (10 atoms, 4 bands): from 8 s (395 irreducible k-points) to 12 s (601 irreducible k-points) on 4 vCPUs (AMD EPYC), summing to 29 s.", "BoltzTraP2, band interpolation and search for valleys (10 atoms, 4 bands, 240 irreducible k-points): 3 s on 4 vCPUs (Intel Xeon).", "Together these used 64 vCPU-minutes."]}}